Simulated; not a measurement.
{"property": "how strain changes a point defect's energies", "host": "bcc Ta", "formula": "Ta", "defect": "Nb on a site of Ta", "symbol": "Nb_Ta", "method": "Plane-wave PAW DFT, in a supercell of 128 sites with 6×6×6 k-points, Methfessel–Paxton smearing of 0.2 eV and the defect's own symmetry, at 0 K and without vibrations, dispersion or spin–orbit coupling. It started on that site and was rattled and relaxed, and no other site was searched. PBEsol relaxed the atoms to 0.005 eV/Å without strain, and to 0.01 at each strain of the series. r²SCAN and RPBE each moved the atoms again, without strain. Each method has its own lattice and elastic constants, and its cutoff's middle is 390 eV in PBEsol, 450 eV in r²SCAN and 390 eV in RPBE. Each relaxed cell was searched for lower electronic states of that symmetry. A strained one starts from the unstrained structure and magnetic order, so another form may come lower under strain. Dipoles come from the stress less the perfect supercell's, averaged over the defect's own symmetry.", "known_error": "On about 4×4×4 k-points the main method (PBEsol, or RPBE in Fe, Co and Ni) missed 63 measured volumes of solutes and vacancies in elemental metals by just over 25% of their mean size on average, with every clear sign right, which narrowly fails a mark that was set beforehand. It was worst in iron and for both vacancies that were checked, whose contractions came out about twice the measured ones. No compound was checked. The series' departures from straight lines depend on the k-mesh, and are unsure.", "definitions": "Strain and stress are positive in tension. The conventional cell's a lies along x and its b in the plane of x and y, and tensors are listed as xx, yy, zz, yz, xz and xy. The elastic dipole is minus the formation energy's slope in the strain, with the atoms' chemical potentials fixed. The relaxation volume is that energy's slope in the pressure, where 1 Å³ is 6.24 meV/GPa. It's the crystal's change of volume at a fixed number of sites. An atom's listed neighbours are only its nearest, and may leave out bonds that are over about a tenth longer. Under biaxial strain the crystal is a film on the named plane with a free face, and under uniaxial stress a bar along the named direction with free sides, both by linear elasticity.", "notes": [], "host_crystal": {"space_group": "Im-3m", "a_b_c_Å": {"PBEsol": [3.281, 3.281, 3.281], "r²SCAN": [3.304, 3.304, 3.304], "RPBE": [3.339, 3.339, 3.339]}, "volume_per_atom_Å3": {"PBEsol": 17.65, "r²SCAN": 18.04, "RPBE": 18.61}, "bulk_modulus_GPa": {"PBEsol": 206, "r²SCAN": 201, "RPBE": 186}, "elastic_constants_in_PBEsol_GPa": {"C11": 286, "C12": 166, "C44": 77}}, "structure_in_PBEsol": {"point_group_within_0.04_Å": "m-3m", "in_words": "One Nb has 8 Ta at 2.83 Å, and lies on a site of Ta, which in the perfect crystal has 8 neighbours at a mean 2.84 Å.", "nearest_atoms_Å": ["Nb 0.00 0.00 0.00", "Ta 1.64 1.64 -1.64", "Ta -1.64 -1.64 1.64", "Ta -1.64 -1.64 -1.64", "Ta -1.64 1.64 -1.64", "Ta 1.64 1.64 1.64", "Ta 1.64 -1.64 -1.64", "Ta 1.64 -1.64 1.64", "Ta -1.64 1.64 1.64"]}, "Bader_charges_and_volumes_in_PBEsol": "Nb +0.10 e and 16.7 Å³", "elastic_dipole_eV": {"PBEsol": [-0.2, -0.2, -0.2, 0.0, 0.0, 0.0], "r²SCAN": [-0.1, -0.1, -0.1, 0.0, 0.0, 0.0], "RPBE": [-0.2, -0.2, -0.2, 0.0, 0.0, 0.0]}, "relaxation_volume_Å3": {"PBEsol": -0.1, "r²SCAN": 0.0, "RPBE": -0.2}, "slopes_of_the_formation_energy": {"meV_per_%_of_biaxial_strain": {"(1 1 0)": {"PBEsol": 2, "r²SCAN": 0, "RPBE": 2}}, "meV_per_%_of_strain_under_uniaxial_stress": {"[1 0 0]": {"PBEsol": 0, "r²SCAN": 0, "RPBE": 1}}}, "agreement_of_the_methods": "Each of the defect's volumes and slopes has 3 methods. All are close to zero in every method.", "series_in_PBEsol": {"hydrostatic_pressure": {"volume_change_%": [-1.5, 0.0, 1.5], "pressure_GPa": [3.18, 0.0, -3.0], "defect": {"change_in_formation_energy_meV": [-3, 0, 2], "mean_distance_from_Nb_to_its_8_nearest_Ta_Å": [2.817, 2.831, 2.845]}}, "biaxial_strain_on_(1 1 0)": {"strain_%": [-2.0, -1.0, 0.0, 1.0, 2.0], "stress_GPa": [-6.45, -3.11, 0.0, 2.81, 5.25], "volume_change_per_unit_strain": 0.96, "defect": {"change_in_formation_energy_meV": [-10, -3, 0, 0, -2], "mean_distance_from_Nb_to_its_8_nearest_Ta_Å": [2.813, 2.822, 2.831, 2.84, 2.85]}}, "uniaxial_stress_along_[1 0 0]": {"strain_%": [-1.0, 0.0, 1.0], "stress_GPa": [-1.66, 0.0, 1.61], "volume_change_per_unit_strain": 0.26, "defect": {"change_in_formation_energy_meV": [0, 0, 1], "mean_distance_from_Nb_to_its_8_nearest_Ta_Å": [2.829, 2.831, 2.834]}}}, "run_times": ["PBEsol relaxation, in the DFT code (128 atoms): 134 s on 32 vCPUs (AMD EPYC).", "PBEsol relaxation and search for lower states of the perfect supercell, in the DFT code (128 atoms): 123 s on 32 vCPUs (AMD EPYC).", "PBEsol relaxation and search for lower states, in the DFT code (128 atoms): 834 s on 32 vCPUs (AMD EPYC 9755).", "PBEsol relaxations and searches for lower states under strain of the perfect supercell, in the DFT code, 3 runs (128 atoms): 315 to 1,614 s each on 32 vCPUs (AMD EPYC).", "PBEsol relaxations and searches for lower states under strain, in the DFT code, 3 runs (128 atoms): 1,459 to 4,771 s each on 32 vCPUs (AMD EPYC, Intel Xeon).", "PBEsol relaxations and searches for lower states under strain, in the DFT code, in which at least one calculation stopped for want of memory (128 atoms): 2,897 s on 32 vCPUs (AMD EPYC 9755).", "r²SCAN relaxation and search for lower states of the perfect supercell, in the DFT code (128 atoms): 304 s on 32 vCPUs (AMD EPYC).", "r²SCAN relaxation and search for lower states, in the DFT code (128 atoms): 2,059 s on 32 vCPUs (Intel Xeon).", "RPBE relaxation and search for lower states of the perfect supercell, in the DFT code (128 atoms): 116 s on 32 vCPUs (AMD EPYC).", "RPBE relaxation and search for lower states, in the DFT code (128 atoms): 2,226 s on 32 vCPUs (Intel Xeon)."]}